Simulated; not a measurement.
{"material": "amorphous SiO₂/largely crystalline HfO₂ with an oxide layer of 75% W and 25% Ce", "family": "dipole layers between amorphous silica and largely crystalline hafnia", "design": {"dopant": "W", "codopant": "Ce", "share": 25}, "added_cations_1e14_per_cm2": {"Ce": 1.81, "W": 5.44}, "method": "Learned potentials made this structure. NEP89 quenched the two films, and PET-MAD relaxed them, and then, with every mass set to 25 u, melted the middle of the stack at 5000 K, held it at 3200 K for 4.5 ps, cooled it to 1400 K in 9 ps and then to 100 K, and relaxed it. r²SCAN at 500 eV (PAW, Γ point, dipole correction) then relaxed it for up to 12 steps, towards 0.12 eV/Å. Atoms tagged 0 stayed where the potentials put them, and those tagged 2 moved as one body. The undoped stacks' and crystalline oxides' values were calculated beforehand in the DFT code, with the same PAW files. A threshold shift is the vacuum step of a blank, which is the same stack with a layer of HfO₂, less this stack's.", "check_against_measurements": "This method missed its check: for six elements, differences between mean shifts were 0.32 V off, where 0.25 was allowed and predicting no change gives 0.44. That supports a large change's direction, and not its size. The other quantities are unchecked. No measured shift was compared for Ce. No measured shift was compared for W.", "limits": "There is no silicon channel, gate metal or fixed charge, and the layer was put at the interface by hand. The potentials have no explicit long-range electrostatics. PET-MAD's energies favour large dipoles more than r²SCAN's do, so it probably exaggerates differences between layers. The slab's free faces can set its gap. The melt's height is fixed by an assumed volume for each oxide, which the added thickness mostly repeats.", "note": "This is one small glass. Its step scatters from glass to glass by 0.6 to 1.2 V, depending on the layer, so only the mean of many is a prediction. A state's shares are as the DFT code divides it among the atoms, and another division would give other shares.", "zero_of_the_shifts": "The blank only adds HfO₂ to HfO₂, which should shift nothing, yet its vacuum step lies 0.26 ± 0.05 V from that of the stack with no layer, for an unknown cause. So the zero of these shifts is unsure by about that much, and those from the blank were mostly more negative than the measured ones.", "threshold_shift_of_all_cells_V": {"mean": -0.38, "standard_error": 0.066, "cells": 123, "mean_from_the_stack_with_no_layer": -0.108}, "r2SCAN": {"vacuum_step_hafnia_less_silica_eV": -1.556, "slab_gap_eV": 1.298, "highest_filled_state_shares": {"Si": 0.0, "O": 0.95, "Hf": 0.03, "W": 0.01, "Ce": 0.01}, "lowest_empty_state_shares": {"Si": 0.0, "O": 0.03, "Hf": 0.0, "W": 0.0, "Ce": 0.97}, "threshold_shift_V": 0.013, "largest_force_left_eV_per_angstrom": 0.055, "dopants": {"Ce": {"effective_coordination_number": 6.35, "oxygen_bond_angstrom": 2.279, "share_of_its_oxygens_on_Si": 0.14, "share_of_its_oxygens_on_Hf": 0.57}, "W": {"effective_coordination_number": 4.71, "oxygen_bond_angstrom": 1.842, "share_of_its_oxygens_on_Si": 0.13, "share_of_its_oxygens_on_Hf": 0.63}}, "Si_O_Si_bridges": 45, "oxygens_on_one_Si": 6, "O_O_bonds": 0}, "structure_from_the_learned_potentials": {"cell_angstrom": [10.5, 10.5, 30.0], "elements": "Si O Si Si Si O O O O Si O O Si O O O O O Si O O Si O O Si Si O Si O Si O O O O Si O O Si O Si O O O Si Si O Si Si Si O Si O O O Si O O O O O O O O Si O O O O O Si O O Hf O Hf O O O O O O Hf O O O Hf Hf O Hf O O Hf Hf Hf O O Hf O Hf O O Hf Hf Hf O Hf O O O Hf O O Hf Hf Hf O O O O O O Hf O O Hf O O O O O O O O O O Hf O O Hf Hf O O O O O O O O W W O W O O O W W O O O O O O Ce O O O Ce O O O O W O", "tags": "000010011100010000011100110110011101101110000110110000111001101111001000221212122212212122222111211121122122221122122121122111222221111112111111111111111111111111111111111111", "positions_angstrom": [[8.664, 9.329, 6.047], [10.185, 8.838, 5.986], [7.684, 6.596, 5.9], [7.259, 2.282, 8.326], [7.86, 8.856, 11.413], [2.057, 10.131, 5.968], [5.978, 1.662, 7.532], [4.025, 4.842, 13.001], [4.524, 7.22, 11.844], [2.741, 2.347, 8.924], [9.453, 3.037, 5.053], [3.985, 9.291, 7.443], [4.941, 5.082, 6.073], [10.145, 1.891, 11.07], [10.035, 4.465, 7.302], [1.264, 8.725, 8.032], [8.048, 9.364, 7.567], [1.68, 3.224, 8.099], [7.469, 8.053, 8.366], [3.723, 9.613, 12.442], [3.278, 7.552, 9.178], [2.114, 9.624, 12.135], [6.226, 5.941, 5.557], [8.746, 0.332, 5.436], [5.195, 4.342, 9.025], [4.043, 5.689, 11.617], [8.416, 2.32, 7.21], [8.618, 1.363, 11.001], [4.118, 3.15, 9.118], [5.539, 1.998, 5.986], [4.389, 0.881, 5.716], [10.48, 5.746, 12.118], [0.716, 7.233, 10.065], [7.88, 1.453, 9.564], [3.386, 0.126, 6.757], [2.169, 1.956, 10.372], [2.487, 5.642, 11.141], [2.026, 5.938, 5.92], [8.578, 10.306, 11.445], [4.865, 8.787, 11.641], [6.702, 3.709, 8.904], [6.88, 1.986, 5.063], [7.811, 8.13, 5.299], [4.512, 8.522, 8.744], [0.859, 4.606, 8.216], [1.498, 3.146, 12.661], [1.175, 1.92, 11.649], [1.22, 8.806, 6.41], [0.93, 5.837, 10.834], [5.031, 5.162, 10.415], [9.922, 4.499, 5.673], [8.8, 5.603, 5.278], [1.813, 5.718, 7.521], [5.887, 7.891, 8.226], [9.334, 6.512, 12.976], [9.454, 2.979, 14.181], [3.324, 6.186, 17.901], [4.932, 5.23, 7.677], [3.539, 5.602, 5.455], [1.948, 9.41, 10.526], [1.46, 0.552, 12.481], [0.9, 5.006, 5.157], [4.858, 9.334, 10.098], [1.808, 8.225, 9.439], [7.839, 8.22, 9.916], [8.7, 7.793, 12.261], [4.967, 3.49, 5.762], [1.839, 7.519, 5.667], [1.309, 8.457, 12.951], [8.409, 1.913, 5.639], [7.998, 6.759, 7.514], [3.024, 1.074, 8.001], [6.342, 5.246, 23.421], [7.453, 3.496, 23.131], [2.308, 1.629, 19.448], [10.175, 10.493, 22.933], [8.819, 1.704, 21.196], [7.784, 1.746, 24.945], [3.125, 7.559, 20.199], [4.975, 1.743, 24.897], [10.174, 3.488, 22.929], [3.677, 10.493, 24.52], [0.646, 7.236, 19.32], [2.205, 10.492, 23.128], [7.455, 10.498, 23.131], [9.863, 0.004, 17.319], [1.09, 1.743, 23.41], [8.772, 5.149, 20.666], [1.092, 8.743, 23.413], [2.533, 8.744, 24.942], [2.532, 1.746, 24.936], [8.93, 3.493, 24.518], [1.092, 5.242, 23.411], [7.467, 8.956, 18.98], [6.146, 1.693, 21.374], [3.881, 4.11, 16.166], [6.342, 8.747, 23.419], [4.449, 9.939, 16.327], [7.532, 4.972, 18.802], [5.861, 8.707, 21.266], [4.926, 10.496, 22.937], [5.098, 6.834, 20.666], [9.666, 6.927, 20.742], [8.929, 10.495, 24.52], [7.786, 5.244, 24.947], [2.178, 5.494, 19.518], [10.227, 1.744, 24.889], [4.976, 5.244, 24.895], [2.204, 6.993, 23.129], [6.339, 1.746, 23.42], [2.395, 8.736, 17.827], [6.486, 4.555, 17.001], [3.678, 6.992, 24.521], [3.675, 3.493, 24.52], [4.244, 8.222, 17.215], [10.172, 6.992, 22.929], [4.976, 8.743, 24.892], [6.187, 0.17, 19.311], [2.533, 5.243, 24.941], [6.156, 5.258, 21.331], [0.626, 10.149, 19.05], [8.932, 6.993, 24.521], [7.786, 8.749, 24.946], [0.976, 1.551, 21.179], [4.708, 3.611, 20.784], [3.663, 5.349, 20.969], [4.924, 6.993, 22.936], [10.228, 5.241, 24.886], [4.924, 3.493, 22.937], [2.205, 3.495, 23.124], [10.228, 8.738, 24.889], [8.031, 6.962, 19.196], [8.798, 8.81, 20.73], [0.87, 5.406, 21.226], [2.041, 6.657, 15.293], [9.954, 0.034, 20.824], [1.102, 0.641, 16.329], [7.454, 6.997, 23.136], [7.389, 1.765, 19.764], [4.905, 0.058, 20.859], [0.141, 8.808, 16.175], [0.885, 8.893, 21.268], [8.738, 0.299, 19.109], [6.157, 3.335, 19.395], [3.756, 1.798, 20.903], [6.397, 9.032, 12.099], [2.968, 3.587, 19.4], [0.53, 2.222, 18.638], [8.012, 3.512, 13.442], [1.843, 8.703, 19.57], [8.642, 3.2, 18.996], [2.87, 0.506, 16.028], [3.067, 10.123, 20.027], [0.887, 3.74, 16.047], [2.399, 9.386, 15.038], [10.179, 3.454, 17.309], [4.864, 5.298, 17.041], [6.735, 3.211, 14.524], [0.529, 4.62, 18.711], [7.756, 2.358, 11.983], [3.205, 1.239, 17.691], [5.511, 5.693, 18.896], [10.025, 7.035, 14.321], [2.534, 3.969, 14.315], [8.979, 4.794, 17.167], [5.483, 8.241, 18.708], [9.312, 1.889, 16.766], [10.176, 3.482, 20.626], [8.268, 9.26, 17.252], [3.186, 1.772, 14.841], [0.446, 4.739, 9.758], [8.169, 5.381, 13.206], [1.075, 8.043, 14.843], [5.107, 6.782, 16.045]]}, "structure_after_r2SCAN": {"cell_angstrom": [10.5, 10.5, 30.0], "elements": "Si O Si Si Si O O O O Si O O Si O O O O O Si O O Si O O Si Si O Si O Si O O O O Si O O Si O Si O O O Si Si O Si Si Si O Si O O O Si O O O O O O O O Si O O O O O Si O O Hf O Hf O O O O O O Hf O O O Hf Hf O Hf O O Hf Hf Hf O O Hf O Hf O O Hf Hf Hf O Hf O O O Hf O O Hf Hf Hf O O O O O O Hf O O Hf O O O O O O O O O O Hf O O Hf Hf O O O O O O O O W W O W O O O W W O O O O O O Ce O O O Ce O O O O W O", "tags": "000010011100010000011100110110011101101110000110110000111001101111001000221212122212212122222111211121122122221122122121122111222221111112111111111111111111111111111111111111", "positions_angstrom": [[8.664, 9.329, 6.047], [10.185, 8.838, 5.986], [7.684, 6.596, 5.9], [7.259, 2.282, 8.326], [7.914, 8.877, 11.409], [2.057, 10.131, 5.968], [5.978, 1.662, 7.532], [4.217, 4.842, 12.896], [4.498, 7.283, 11.822], [2.751, 2.352, 8.92], [9.453, 3.037, 5.053], [3.985, 9.291, 7.443], [4.941, 5.082, 6.073], [10.191, 1.903, 11.079], [10.035, 4.465, 7.302], [1.264, 8.725, 8.032], [8.048, 9.364, 7.567], [1.68, 3.224, 8.099], [7.469, 8.053, 8.366], [3.797, 9.71, 12.405], [3.287, 7.548, 9.181], [2.189, 9.642, 12.112], [6.226, 5.941, 5.557], [8.746, 0.332, 5.436], [5.206, 4.347, 9.01], [4.092, 5.742, 11.552], [8.416, 2.32, 7.21], [8.654, 1.406, 10.999], [4.12, 3.167, 9.136], [5.539, 1.998, 5.986], [4.389, 0.881, 5.716], [10.495, 5.746, 12.102], [0.746, 7.241, 10.083], [7.91, 1.476, 9.564], [3.386, 0.126, 6.757], [2.202, 1.938, 10.371], [2.518, 5.63, 11.164], [2.026, 5.938, 5.92], [8.583, 10.353, 11.448], [4.912, 8.834, 11.62], [6.708, 3.711, 8.896], [6.88, 1.986, 5.063], [7.811, 8.13, 5.299], [4.512, 8.522, 8.744], [0.859, 4.606, 8.216], [1.604, 3.114, 12.672], [1.22, 1.911, 11.654], [1.22, 8.806, 6.41], [0.962, 5.839, 10.838], [5.071, 5.242, 10.351], [9.922, 4.499, 5.673], [8.8, 5.603, 5.278], [1.813, 5.718, 7.521], [5.887, 7.891, 8.226], [9.416, 6.568, 12.992], [9.282, 3.055, 14.346], [3.872, 6.067, 17.715], [4.932, 5.23, 7.677], [3.539, 5.602, 5.455], [1.985, 9.424, 10.513], [1.477, 0.534, 12.482], [0.9, 5.006, 5.157], [4.885, 9.359, 10.074], [1.821, 8.233, 9.437], [7.866, 8.226, 9.916], [8.801, 7.861, 12.273], [4.967, 3.49, 5.762], [1.839, 7.519, 5.667], [1.482, 8.442, 12.959], [8.409, 1.913, 5.639], [7.998, 6.759, 7.514], [3.024, 1.074, 8.001], [6.966, 5.094, 23.256], [8.077, 3.344, 22.965], [2.899, 1.487, 19.275], [10.799, 10.342, 22.768], [9.424, 1.544, 21.037], [8.408, 1.595, 24.779], [3.738, 7.419, 20.054], [5.599, 1.592, 24.731], [10.798, 3.337, 22.763], [4.301, 10.341, 24.354], [1.256, 7.085, 19.147], [2.829, 10.341, 22.962], [8.079, 10.346, 22.966], [10.401, -0.211, 17.193], [1.714, 1.591, 23.244], [9.385, 5.004, 20.508], [1.716, 8.592, 23.247], [3.157, 8.592, 24.777], [3.156, 1.594, 24.77], [9.554, 3.342, 24.352], [1.716, 5.09, 23.246], [8.007, 8.79, 18.845], [6.758, 1.528, 21.213], [4.33, 3.948, 16.049], [6.966, 8.596, 23.254], [5.01, 9.813, 16.047], [8.073, 4.82, 18.663], [6.475, 8.557, 21.06], [5.55, 10.344, 22.771], [5.695, 6.678, 20.496], [10.274, 6.774, 20.59], [9.553, 10.344, 24.354], [8.41, 5.093, 24.781], [2.767, 5.332, 19.338], [10.851, 1.592, 24.724], [5.6, 5.093, 24.73], [2.828, 6.842, 22.963], [6.963, 1.595, 23.255], [3.049, 8.619, 17.693], [7.01, 4.375, 16.857], [4.302, 6.841, 24.355], [4.299, 3.342, 24.354], [4.836, 8.085, 16.933], [10.796, 6.84, 22.764], [5.6, 8.591, 24.727], [6.751, 0.031, 19.141], [3.157, 5.091, 24.776], [6.765, 5.107, 21.151], [1.21, 9.973, 18.896], [9.556, 6.842, 24.355], [8.41, 8.598, 24.781], [1.586, 1.408, 21.008], [5.304, 3.472, 20.624], [4.254, 5.2, 20.806], [5.548, 6.842, 22.771], [10.852, 5.09, 24.72], [5.548, 3.342, 22.772], [2.829, 3.343, 22.959], [10.852, 8.587, 24.723], [8.55, 6.804, 19.083], [9.406, 8.643, 20.59], [1.48, 5.252, 21.053], [2.257, 6.244, 14.948], [10.553, -0.133, 20.672], [1.563, 0.34, 16.071], [8.078, 6.845, 22.971], [7.984, 1.601, 19.604], [5.493, -0.085, 20.697], [0.69, 8.452, 16.266], [1.502, 8.734, 21.116], [9.315, 0.114, 18.982], [6.747, 3.176, 19.246], [4.367, 1.658, 20.718], [6.443, 9.02, 12.09], [3.572, 3.436, 19.215], [1.093, 2.049, 18.496], [7.964, 3.613, 13.425], [2.456, 8.548, 19.412], [9.222, 3.054, 18.854], [3.354, 0.257, 15.826], [3.65, 9.994, 19.886], [1.354, 3.509, 15.882], [2.921, 8.957, 15.019], [10.678, 3.274, 17.197], [5.383, 5.112, 16.88], [6.54, 3.339, 14.324], [1.118, 4.446, 18.537], [7.831, 2.458, 11.952], [3.654, 1.036, 17.463], [6.045, 5.529, 18.732], [10.199, 7.059, 14.304], [2.892, 3.829, 14.232], [9.511, 4.643, 17.048], [6.058, 8.101, 18.437], [9.838, 1.698, 16.682], [10.772, 3.322, 20.484], [8.788, 9.1, 17.106], [3.587, 1.529, 14.634], [0.469, 4.747, 9.761], [8.212, 5.476, 13.234], [1.426, 7.79, 14.781], [5.635, 6.558, 15.829]]}, "run_times": ["melt and quench of 2 cells with the learned potential PET-MAD, 64 runs (174 atoms): 2,205 to 5,605 s each on 4 vCPUs (AMD EPYC, Intel Xeon).", "r²SCAN relaxation, 128 runs (174 atoms): 479 to 16,549 s each on 16 vCPUs (AMD EPYC, Intel Xeon).", "HSE06 single point, 4 runs (174 atoms): 662 to 1,140 s each on 16 vCPUs (AMD EPYC, Intel Xeon)."]}